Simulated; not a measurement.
{"formula": "Sr(NH3)2I2", "space_group": "C2/m", "property": "refractive index and optical absorption", "method": {"name": "r²SCAN+rVV10 by independent particles, moved to HSE06's gap, without excitons, local fields, phonons or spin–orbit coupling", "program": "dft", "known_error": "In our tests on 54 crystals with direct gaps over 1.2 eV, it missed the refractive index measured below the gap by 3% on average, while Abbe numbers were about a quarter too high, and absorption near the edge was often only half the measured."}, "notes": ["Local fields would lower the index and the absorption most for light polarised perpendicular to its chains. If p, d or f levels of I form a band edge, spin–orbit coupling mixes them, which can shrink the spread between polarisations.", "The onsets rest on HSE06's gap, which is too narrow in such halides, and leave out excitons, which lower a real edge and so take back part of that error. In our tests on five, that gap lay from 1.5 eV under the measured edge of absorption to 0.3 above it.", "The remaining notes are on the crystal's structure and ground state.", "The gap in r²SCAN+rVV10 is typically 20 to 30% too narrow, by our tests.", "With spin–orbit coupling a gap in r²SCAN+rVV10 is usually too narrow, so it needn't be nearer the real one than the gap without."], "caution": "Some of these results are doubtful; see the notes after them.", "values": {"refractive_index_at_long_wavelengths": 1.69, "electronic_permittivity": 2.87, "refractive_index_at_589_nm": 1.73, "refractive_index_at_589_nm_by_polarisation": {"at 47° from c": 1.67, "along b": 1.74, "at 38° from a": 1.77}, "birefringence_at_long_wavelengths": 0.088, "birefringence_at_589_nm": 0.096, "abbe_number": 29, "onset_of_direct_absorption_at_1_per_μm_eV": 5.02, "onset_above_band_gap_eV": 0.09, "onset_of_direct_absorption_at_10_per_μm_eV": 5.79, "direct_absorption_at_589_nm_per_μm": 0, "efficiency_of_an_ideal_solar_cell_0.5_μm_thick_by_direct_absorption_percent": 0.0}, "structure": {"cell": {"a": 14.321, "b": 4.794, "c": 6.371, "beta": 99.62}, "sites": [["Sr", "2a", 0, 0, 0], ["N", "4i", 0.1324, 0, 0.3408], ["H", "4i", 0.1973, 0, 0.295], ["H", "8j", 0.1312, 0.1685, 0.4378], ["I", "4i", 0.3813, 0, 0.188]], "relaxed_in": "r²SCAN+rVV10", "starting_structure": "a guess, made by putting other elements into another crystal's structure, and relaxing or resizing it with learned potentials"}, "ground_state": {"method": "r²SCAN+rVV10", "program": "dft", "energy_above_hull_meV_per_atom": 0, "magnetic_order": "none"}, "notes_on_the_results": {"notes": ["Every transition is moved up by 0.62 eV, which makes the least direct gap 4.93 eV, as in HSE06. That is also its band gap.", "The transition across r²SCAN+rVV10's least direct gap, at Γ, is allowed: its Kane energy 2|p|²/m is 2.13 eV, as a mean over polarisations.", "Some polarisation reaches 1 per μm at 4.94 eV, and at 5.35 eV all of them do, a spread of 0.41 eV. The first polarisation lies at 44° from a and the last at 35° from c, 89° apart.", "Up to 12 eV, the mean ε₂, smoothed by 0.1 eV, has a peak of 4.6 at 8.3 eV.", "Spin–orbit coupling, which is left out, narrows the least direct gap by 0.24 eV, and may move the onsets by as much."]}, "run_times": {"this_property": ["HSE06 single point with band energies (11 atoms, 30 k-points, bands at 4 k-points): 8 s on 16 vCPUs (AMD EPYC).", "r²SCAN+rVV10 single point with independent-particle optics (11 atoms, 80 k-points, 40-point k-mesh for the optics, 78 bands, k·p interpolation between the k-points): 83 s on 4 vCPUs (Intel Xeon).", "r²SCAN+rVV10 single point with independent-particle optics (11 atoms, 80 k-points, 1 k-point for the optics, 28 empty bands): 29 s on 4 vCPUs (Intel Xeon).", "Together these used 9.6 vCPU-minutes."]}}